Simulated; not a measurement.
{"formula": "CuInSb2S5", "space_group": "Cmc2_1", "property": "band gap under pressure", "method": {"name": "r²SCAN, from cells of slightly less and more volume with the shape and atoms relaxed, at 0 K", "program": "dft", "known_error": "In our tests of r²SCAN on nine mostly stiff crystals without moments, the gap's dE/d ln V was on average 1.0 eV from the measured one and its dE/dP 7 meV per GPa, though a soft crystal's error per GPa can be many times that."}, "notes": ["The slopes leave out spin–orbit coupling, which can change them.", "The remaining notes are on the crystal's structure and ground state.", "r²SCAN puts Cu's and Ag's filled d levels too high, so such a compound's gap is typically 0.6 to 1.1 eV too narrow, and can close."], "caution": "Some of these results are doubtful; see the notes after them.", "values": {"gap_slope_with_pressure_meV_per_GPa": -21.5, "gap_slope_with_log_volume_eV": 0.74, "least_direct_gap_slope_with_log_volume_eV": 0.74, "hydrostatic_bulk_modulus_GPa": 34.3}, "structure": {"cell": {"a": 3.748, "b": 17.716, "c": 12.089}, "sites": [["Cu", "4a", 0, 0.0635, 0], ["In", "4a", 0, 0.2774, 0.4442], ["Sb", "4a", 0, 0.3991, 0.2075], ["Sb", "4a", 0, 0.406, 0.8001], ["S", "4a", 0, 0.0042, 0.1671], ["S", "4a", 0, 0.1325, 0.4392], ["S", "4a", 0, 0.1854, 0.0698], ["S", "4a", 0, 0.2032, 0.7824], ["S", "4a", 0, 0.4647, 0.3965]], "relaxed_in": "r²SCAN", "starting_structure": "a calculated one from the Alexandria database"}, "ground_state": {"method": "r²SCAN", "program": "dft", "energy_above_hull_meV_per_atom": 74, "band_gap_eV": 0.73, "band_gap_with_spin_orbit_eV": 0.71, "magnetic_order": "none"}, "notes_on_the_results": {"notes": ["With 2% less and more volume (steps of 0.02 in ln V), and the shape and atoms relaxed, the pressure changes by +0.74 and −0.64 GPa, which is a bulk modulus of 34.3 GPa. Each 1% of volume changes a by 0.10%, b by 0.40% and c by 0.49%.", "The r²SCAN gap changes by −15 meV when squeezed and by +14 meV when stretched, so dE/d ln V is 0.74 eV and dE/dP is −21.5 meV per GPa.", "The gap stays direct, so the least direct gap has nearly the same slope.", "Its elastic constants didn't settle whether the structure is mechanically stable, and these results are for it with its symmetry kept.", "A slope of under 1 eV in the volume is within the method's error, so even its sign is unsure."]}, "run_times": {"this_property": ["r²SCAN relaxation in a fixed cell, 8 runs (18 atoms, 120 k-points): from 28 s (4 steps) to 99 s (7 steps) on 16 vCPUs (Intel Xeon), summing to 7.0 min.", "r²SCAN single point with band energies, 3 runs (18 atoms, 81 k-points, bands at 54 k-points): 13 to 24 s each on 16 vCPUs, summing to 59 s.", "Together these used 2.1 vCPU-hours."]}}